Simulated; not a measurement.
{"formula": "C4H12N18O4Zn", "space_group": "P2_1/c", "property": "band gap", "method": {"name": "HSE06, without phonons or spin–orbit coupling, but for the values that name the coupling", "program": "dft", "known_error": "In our tests on crystals of molecules or rare-gas atoms, HSE06's gap was 2 to 4.6 eV narrower than our G₀W₀'s and 3.8 narrower than one measured band gap, though 0.3 above one edge of absorption."}, "notes": ["Coordinates of k are in the reciprocal axes of the conventional cell."], "structure": {"cell": {"a": 7.399, "b": 15.022, "c": 6.603, "beta": 107.47}, "sites": [["Zn", "2a", 0, 0, 0], ["C", "4e", 0.2588, 0.1725, 0.0829], ["C", "4e", 0.4289, 0.0398, 0.2201], ["O", "4e", 0.0378, 0.5434, 0.2123], ["O", "4e", 0.3588, 0.7361, 0.9946], ["N", "4e", 0.0101, 0.7044, 0.641], ["N", "4e", 0.0733, 0.2211, 0.4188], ["N", "4e", 0.0989, 0.1359, 0.9577], ["N", "4e", 0.2432, 0.2387, 0.5587], ["N", "4e", 0.2883, 0.5186, 0.6456], ["N", "4e", 0.3707, 0.5983, 0.6839], ["N", "4e", 0.4099, 0.1307, 0.2126], ["N", "4e", 0.4056, 0.0011, 0.6957], ["N", "4e", 0.4494, 0.0878, 0.7214], ["H", "4e", 0.0079, 0.6046, 0.1644], ["H", "4e", 0.158, 0.5284, 0.1857], ["H", "4e", 0.2486, 0.7152, 0.8826], ["H", "4e", 0.3237, 0.708, 0.5491], ["H", "4e", 0.3319, 0.1843, 0.6272], ["H", "4e", 0.517, 0.169, 0.3154]], "relaxed_in": "r²SCAN+rVV10", "starting_structure": "a measured one from the Crystallography Open Database"}, "values": {"band_gap_eV": 4.84, "gap_type": "direct", "valence_top_at": "zone-boundary point k = (0.5, 0, 0)", "conduction_bottom_at": "zone-boundary point k = (0.5, 0, 0)", "least_direct_gap_eV": 4.84, "band_gap_with_spin_orbit_eV": 4.84}, "ground_state": {"method": "r²SCAN+rVV10", "program": "dft", "energy_above_hull_meV_per_atom": 217, "band_gap_eV": 3.82, "magnetic_order": "none"}, "notes_on_the_results": {"notes": ["Spin–orbit coupling doesn't change the gap in r²SCAN on this structure, and so is taken not to change HSE06's.", "The remaining notes are on the crystal's structure and ground state.", "Its volume ends 6% smaller than in the measured structure from which it began. The calculation leaves out thermal and zero-point expansion."]}, "run_times": {"this_property": ["HSE06 single point with band energies (78 atoms, 10 k-points, bands at 6 k-points): 42 s on 32 vCPUs (Intel Xeon).", "r²SCAN single point, 2 runs (78 atoms): 8 s (12 k-points) and 32 s (60 k-points) on 16 vCPUs (Intel Xeon).", "r²SCAN single point with band energies, 2 runs (78 atoms, 12 k-points): 21 s (bands at 17 k-points) and 26 s (bands at 49 k-points) on 16 vCPUs (Intel Xeon).", "r²SCAN+SOC single point with band energies (78 atoms, 12 k-points, with a search for the band edges over many further k-points): 54 s on 16 vCPUs (Intel Xeon).", "Together these used 60 vCPU-minutes.", "Of these, the runs added for a study of the band edges with spin–orbit coupling (methods run: r²SCAN, r²SCAN+SOC) used 38 vCPU-minutes.", "A calculation may also rest on runs that weren't added for it."]}}